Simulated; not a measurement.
{"formula": "SrMg2Ge", "space_group": "P4/nmm", "property": "relaxed structure and formation energy", "method": {"name": "r²SCAN", "program": "dft", "known_error": "On alloys and other crystals with few anions or none in our tests, it missed measured formation enthalpies by 0.05 eV per atom and volumes by 1.5% on average. Its competing phases and elements may have used any of our builds. Put on one zero, their energies agreed within 0.13 meV per atom in nine of ten, but about one magnetic run in fifty ended in another state."}, "notes": ["A learned potential took the relaxation's first steps, and DFT finished it. No distortion of lower symmetry was looked for, except any that an order of spins or orbitals brings, so the crystal may be unstable against one.", "The hull is built from a list of measured and predicted phases of these elements, in the same method. Most of those were relaxed by a learned potential and then loosely by DFT, which in a few left the potential's cell as it was.", "The states at the Fermi level are averaged over about 0.1 eV.", "A label such as Mg1 counts that element's sites, in the structure's order.", "The formation energy is relative to fcc Sr (ferromagnetic in r²SCAN, unlike the real metal; the moments lower that metal by about 8 meV per Sr atom), hcp Mg and diamond Ge.", "Our list of phases has no other structure of this formula, so none was compared."], "values": {"formation_energy_eV_per_atom": -0.401, "energy_above_hull_meV_per_atom": 79, "cohesive_energy_eV_per_atom": 2.67, "band_gap_eV": 0.0, "states_at_fermi_level_per_eV_per_atom": 0.14, "unenhanced_sommerfeld_coefficient_mJ_per_K2_per_mol_of_atoms": 0.34, "density_g_per_cm3": 3.29, "volume_Å3_per_atom": 26.35, "magnetic_order": "none", "dimensions_of_bonding": 3, "is_polar": false, "nearest_neighbours_Å": {"Mg–Ge": 2.78, "Sr–Ge": 3.31}, "neighbours": {"Sr": "4 Ge at 3.31 Å and 9 Mg (1 at 3.40, 4 at 3.48 and 4 at 3.66 Å)", "Mg1": "4 Ge at 2.78 Å, 4 Mg at 3.15 Å and 4 Sr at 3.48 Å", "Mg2": "1 Ge at 2.86 Å, 5 Sr (1 at 3.40 and 4 at 3.66 Å) and 4 Mg at 3.51 Å", "Ge": "5 Mg (4 at 2.78 and 1 at 2.86 Å) and 4 Sr at 3.31 Å"}, "lowest_mixture_of_other_formulas": [{"formula": "SrMgGe", "space_group": "P4/nmm", "share_of_atoms": 0.75, "formation_energy_eV_per_atom": -0.64, "structure_is_by_analogy": true}, {"formula": "Mg", "share_of_atoms": 0.25}], "energy_above_that_mixture_meV_per_atom": 79}, "structure": {"origin_choice": 2, "cell": {"a": 4.461, "c": 10.593}, "sites": [["Sr", "2c", 0.25, 0.25, 0.2518], ["Mg", "2a", 0.75, 0.25, 0], ["Mg", "2c", 0.25, 0.25, 0.5731], ["Ge", "2c", 0.25, 0.25, 0.8427]], "relaxed_in": "r²SCAN", "before_relaxation": {"source": "a calculated one from the Alexandria database", "space_group": "P4/nmm", "origin_choice": 2, "cell": {"a": 4.471, "c": 10.686}, "sites": [["Sr", "2c", 0.25, 0.25, 0.252], ["Mg", "2a", 0.75, 0.25, 0], ["Mg", "2c", 0.25, 0.25, 0.5708], ["Ge", "2c", 0.25, 0.25, 0.8409]]}}, "notes_on_the_results": {"notes": ["No moments survive from a start with parallel spins.", "Its electrons could fill whole bands, but these overlap the next by at least 1.57 eV."]}, "run_times": {"relaxation_and_ground_state": ["The learned potential PET-MAD, first guess at the structure, which DFT may not use (8 atoms): 10 s on 4 vCPUs (AMD EPYC).", "r²SCAN single point, 4 runs (8 atoms): from 8 s (144 k-points, light settings) to 12 s (75 k-points, spin-polarised) on 4 vCPUs (AMD EPYC), summing to 41 s.", "r²SCAN relaxation (8 atoms, 196 k-points, 5 steps): 18 s on 4 vCPUs (AMD EPYC).", "r²SCAN single point with band energies (8 atoms, 256 k-points, bands at 121 k-points): 7 s on 16 vCPUs (AMD EPYC).", "Together these used 6.5 vCPU-minutes."]}}